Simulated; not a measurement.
{"formula": "Nb3Mo3B4", "space_group": "Amm2", "property": "orbital make-up of the electronic states", "method": {"name": "r²SCAN, with Löwdin's projections of the states", "program": "our DFT code", "known_error": "In our tests on 61 crystals, our DFT code and VASP agreed within 0.05 eV on a centre and 1 point on a share nine times in ten, but another choice of orbitals often changes a share by 10 to 60% of itself, and typically moves a centre by 0.1 eV, or by 0.3 for an early metal's d and 0.7 for a metal's p."}, "notes": ["Our DFT code projects the states on free atoms' orbitals, made orthogonal by Löwdin's method, and our own script averages over energy, so counts and shares are approximate.", "A shell's centre is the mean energy of the middle 80% of its filled states, over all its element's atoms, and its marks are the means around their 10% and 90% points. Its count includes its share of the bonds, so a formally empty shell has one too.", "Energies are from the Fermi level, and states are counted down to −17 eV. A shell may have gaps between its marks, so its centre is a mean and needn't be a level. Weight in a distant band can pull a mark far out, and the centre too.", "Densities of states are of both spins, and are converged to about 5%, except beside narrow peaks and in dips. Those at the Fermi level are averaged over about 0.1 eV, so beside a steep edge they take in its tail.", "The rest of the states lies in shells that aren't named, such as most elements' outer s, or in no orbital, as between the atoms. Most metals' empty p shells aren't projected on, so their neighbours' counts and shares take in part of that weight."], "structure": {"cell": {"a": 3.255, "b": 8.629, "c": 8.546}, "sites": [["Nb", "2a", 0, 0, 0], ["Nb", "4d", 0, 0.1788, 0.3242], ["Mo", "2a", 0, 0, 0.6465], ["Mo", "4e", 0.5, 0.2488, 0.5743], ["B", "2b", 0.5, 0, 0.2139], ["B", "2b", 0.5, 0, 0.436], ["B", "4e", 0.5, 0.1079, 0.8207]], "relaxed_in": "r²SCAN", "starting_structure": "a calculated one from the Alexandria database"}, "values": {"filled_shells": {"Nb 4d": {"electrons_per_atom": 4.1, "centre_eV": -3.38, "lower_mark_eV": -7.0, "upper_mark_eV": -1.2}, "Mo 4d": {"electrons_per_atom": 5.1, "centre_eV": -3.17, "lower_mark_eV": -6.0, "upper_mark_eV": -1.0}, "B 2p": {"electrons_per_atom": 2.5, "centre_eV": -4.07, "lower_mark_eV": -7.2, "upper_mark_eV": -1.9}}, "states_at_the_fermi_level_per_eV_per_atom": 0.35, "mean_states_per_eV_per_atom_in_ranges_from_the_fermi_level": {"−1.5 to 0 eV": 0.31, "−0.3 to 0 eV": 0.32, "0 to 0.3 eV": 0.4, "0 to 1.5 eV": 0.51}, "shares_at_the_fermi_level_percent": {"Mo 4d": 47, "Nb 4d": 38, "B 2p": 11, "the rest": 4}, "states_at_the_fermi_level_per_eV_per_atom_of_its_element": {"Nb 4d": 0.45, "Mo 4d": 0.55, "B 2p": 0.094}}, "ground_state": {"method": "r²SCAN", "program": "our DFT code", "energy_above_hull_meV_per_atom": 8, "magnetic_order": "none"}, "notes_on_the_results": {"notes": ["Within 1.5 eV of the Fermi level the density of states, per eV and atom and averaged over about 0.1 eV, is highest (0.64) at +1.35 eV. Within 1.5 eV of the Fermi level it is lowest (0.24) at −0.95 eV."]}, "run_times": {"this_property": ["Our DFT code, r²SCAN single point with density of states (10 atoms, 396 k-points, 2,420-point k-mesh for the density of states): 29 s on 16 vCPUs (AMD EPYC)."]}}